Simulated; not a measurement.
{"material": "Pt(111) on Ti₂N(111) (anti-rutile structure)", "family": "metal films on ceramics with which they would react", "design": {"metal": "Pt(111)", "substrate": "Ti2N(111)"}, "interface": "Pt(111) on Ti₂N(111) (anti-rutile structure)", "metal_structure": "fcc", "model": "A clean film on a clean face, at 0 K. It is strained to a common cell with at least six of its atoms to a layer, and never to a smaller one or a multiple of that, even where the two lattices match, so it usually meets the face at many different sites. The work of adhesion is the work to part them, or twice the metal's surface energy if that is less. The contact angle follows from it by the Young–Dupré equation.", "method": "r²SCAN+rVV10 with PAW at 450 eV, in the DFT code. The learned potential PET-MAD searched for the face's reconstruction and the film's placing, and DFT relaxed the lowest that it found, with the ceramic's lower half held and the film's outer layers rigid. There is no dipole correction. Each material's crystal and surface energy, and an insulator's band edges, were calculated once beforehand, and aren't among this design's timed runs.", "check_against_measurements": {"summary": "This method failed its check. On 45 pairs that would react, changes in the work of adhesion were 1.3 J/m² from those of liquid drops, mostly read at second hand, where 0.45 was allowed and predicting none gives 0.94. Under half of the large changes had the right sign. The drops' works were divided by 0.78, for temperature. A real drop lies on the products of its reaction, while this film lies on the unreacted crystal. The angle was not scored, and the height and any barrier are unchecked.", "properties": {}}, "work_of_adhesion_J_per_m2": 4.2, "work_to_part_J_per_m2": 4.39, "work_to_part_before_sides_relax_J_per_m2": 5.49, "work_to_part_by_PET_MAD_J_per_m2": 3.69, "given_back_as_sides_relax_J_per_m2": {"film": 0.27, "ceramic": 0.83}, "contact_angle_degrees": 0, "metal_surface_energy_J_per_m2": 2.1, "ceramic_surface_energy_mean_of_both_faces_J_per_m2": 2.54, "first_layer_above_highest_ceramic_atom_angstrom": 2.11, "first_layer_to_nearest_ceramic_atom": {"Pt–Ti": {"least_angstrom": 2.44, "mean_angstrom": 2.59, "film_atoms": 14, "film_atoms_near_the_least": 14, "near_means_within_angstrom": 0.35}, "Pt–N": {"least_angstrom": 2.57, "mean_angstrom": 3.1, "film_atoms": 14, "film_atoms_near_the_least": 4, "near_means_within_angstrom": 0.35}}, "in_the_top_angstrom_of_a_cell_of_the_bare_face": "2 N and 4 Ti", "area_angstrom2": 96.3, "film_principal_strains": [0.0432, -0.012], "angle_as_laid_between_film_shortest_in_plane_bond_and_face_shortest_repeat_degrees": 0.0, "k_mesh": [5, 2, 1], "crystals": ["Ti₂N is indexed in P42/mnm, with a = 4.925 Å, c = 3.019 Å, as DFT relaxed it. It started from the Crystallography Open Database's entry 1100031, which PET-MAD relaxed first."], "structure_relaxed_by_PET_MAD": {"cell_angstrom": [[5.776, 0.0, 0.0], [-1.044, 16.671, 0.0], [0.0, 0.0, 27.259]], "elements": ["Ti", "Ti", "Ti", "Ti", "Ti", "Ti", "Ti", "Ti", "Ti", "N", "N", "N", "Ti", "Ti", "Ti", "N", "N", "N", "Ti", "Ti", "Ti", "N", "N", "N", "Ti", "Ti", "Ti", "Ti", "Ti", "Ti", "Ti", "Ti", "Ti", "N", "N", "N", "Ti", "Ti", "Ti", "Ti", "Ti", "Ti", "Ti", "Ti", "Ti", "N", "N", "N", "Ti", "Ti", "Ti", "N", "N", "N", "Ti", "Ti", "Ti", "Ti", "Ti", "Ti", "Ti", "Ti", "Ti", "N", "N", "N", "Ti", "Ti", "Ti", "N", "N", "N", "Pt", "Pt", "Pt", "Pt", "Pt", "Pt", "Pt", "Pt", "Pt", "Pt", "Pt", "Pt", "Pt", "Pt", "Pt", "Pt", "Pt", "Pt", "Pt", "Pt", "Pt", "Pt", "Pt", "Pt", "Pt", "Pt", "Pt", "Pt", "Pt", "Pt", "Pt", "Pt", "Pt", "Pt", "Pt", "Pt", "Pt", "Pt", "Pt", "Pt", "Pt", "Pt", "Pt", "Pt", "Pt", "Pt", "Pt", "Pt", "Pt", "Pt", "Pt", "Pt", "Pt", "Pt", "Pt", "Pt"], "positions_angstrom": [[2.951, 2.21, 5.558], [4.528, 7.767, 5.558], [0.329, 13.324, 5.558], [0.097, 2.614, 5.78], [1.674, 8.171, 5.78], [3.251, 13.728, 5.78], [4.093, 4.924, 5.756], [-0.106, 10.481, 5.756], [1.471, 16.038, 5.756], [1.325, 1.003, 5.5], [2.902, 6.56, 5.5], [4.48, 12.117, 5.5], [1.266, 5.348, 5.914], [2.843, 10.905, 5.914], [4.42, 16.462, 5.914], [4.2, 3.179, 6.795], [0.001, 8.736, 6.795], [1.578, 14.293, 6.795], [1.386, 1.049, 7.736], [2.963, 6.606, 7.736], [4.54, 12.163, 7.736], [1.295, 5.35, 7.95], [2.872, 10.907, 7.95], [4.45, 16.464, 7.95], [4.272, 1.461, 7.94], [0.072, 7.018, 7.94], [1.65, 12.575, 7.94], [2.548, 3.717, 7.915], [4.126, 9.274, 7.915], [-0.073, 14.831, 7.915], [5.421, 4.132, 8.15], [1.222, 9.689, 8.15], [2.799, 15.246, 8.15], [2.622, 1.981, 9.091], [4.199, 7.538, 9.091], [0.0, 13.095, 9.091], [1.441, 5.36, 10.025], [3.0, 10.911, 10.025], [4.644, 16.453, 10.038], [2.786, 0.34, 10.344], [4.323, 5.905, 10.348], [0.097, 11.442, 10.342], [0.916, 2.49, 10.166], [2.483, 8.067, 10.186], [4.055, 13.599, 10.172], [5.528, 4.196, 10.24], [1.318, 9.75, 10.268], [2.94, 15.3, 10.263], [3.791, 3.099, 10.355], [-0.406, 8.639, 10.366], [1.169, 14.225, 10.366], [0.948, 0.902, 11.444], [2.458, 6.449, 11.396], [3.98, 11.995, 11.43], [-0.171, 4.147, 12.336], [1.375, 9.722, 12.452], [3.085, 15.201, 12.487], [2.905, 4.846, 12.68], [4.401, 10.351, 12.68], [0.478, 16.004, 12.705], [4.988, 1.338, 12.57], [0.721, 6.924, 12.601], [2.261, 12.458, 12.559], [3.941, 3.071, 12.368], [-0.363, 8.626, 12.335], [1.278, 14.199, 12.334], [2.268, 2.036, 12.696], [3.735, 7.522, 12.734], [-0.475, 13.132, 12.739], [4.764, 5.863, 12.433], [0.501, 11.445, 12.325], [3.319, 0.332, 12.344], [3.536, 13.357, 14.702], [6.527, 13.361, 15.035], [4.81, 15.66, 14.665], [3.608, 18.113, 15.043], [7.875, 15.707, 15.02], [6.374, 17.922, 14.962], [5.782, 20.489, 14.488], [4.129, 22.986, 14.956], [8.479, 20.616, 15.062], [6.977, 22.989, 14.756], [5.545, 25.336, 14.87], [5.109, 11.067, 14.986], [8.381, 25.391, 14.94], [8.041, 10.984, 14.748], [3.64, 11.815, 17.225], [6.559, 11.796, 17.263], [5.086, 14.182, 17.204], [3.711, 16.542, 17.265], [8.017, 14.163, 17.271], [6.555, 16.527, 17.284], [5.232, 18.983, 17.218], [3.964, 21.37, 17.262], [8.077, 18.944, 17.262], [6.784, 21.346, 17.17], [5.447, 23.727, 17.234], [4.034, 26.093, 17.243], [8.304, 23.715, 17.226], [6.908, 26.104, 17.244], [3.605, 10.208, 19.492], [6.493, 10.208, 19.492], [5.106, 12.59, 19.492], [3.719, 14.971, 19.492], [7.994, 12.59, 19.492], [6.607, 14.971, 19.492], [5.22, 17.352, 19.492], [3.833, 19.734, 19.492], [8.108, 17.352, 19.492], [6.721, 19.734, 19.492], [5.334, 22.116, 19.492], [3.948, 24.497, 19.492], [8.223, 22.116, 19.492], [6.836, 24.497, 19.492], [3.681, 13.383, 21.759], [6.569, 13.383, 21.759], [5.182, 15.765, 21.759], [3.795, 18.146, 21.759], [8.07, 15.765, 21.759], [6.683, 18.146, 21.759], [5.296, 20.528, 21.759], [3.909, 22.909, 21.759], [8.184, 20.528, 21.759], [6.798, 22.909, 21.759], [5.411, 25.291, 21.759], [5.068, 11.002, 21.759], [8.299, 25.291, 21.759], [7.956, 11.002, 21.759]]}, "structure_relaxed_by_DFT": {"cell_angstrom": [[5.776, 0.0, 0.0], [-1.044, 16.671, 0.0], [0.0, 0.0, 27.259]], "elements": ["Ti", "Ti", "Ti", "Ti", "Ti", "Ti", "Ti", "Ti", "Ti", "N", "N", "N", "Ti", "Ti", "Ti", "N", "N", "N", "Ti", "Ti", "Ti", "N", "N", "N", "Ti", "Ti", "Ti", "Ti", "Ti", "Ti", "Ti", "Ti", "Ti", "N", "N", "N", "Ti", "Ti", "Ti", "Ti", "Ti", "Ti", "Ti", "Ti", "Ti", "N", "N", "N", "Ti", "Ti", "Ti", "N", "N", "N", "Ti", "Ti", "Ti", "Ti", "Ti", "Ti", "Ti", "Ti", "Ti", "N", "N", "N", "Ti", "Ti", "Ti", "N", "N", "N", "Pt", "Pt", "Pt", "Pt", "Pt", "Pt", "Pt", "Pt", "Pt", "Pt", "Pt", "Pt", "Pt", "Pt", "Pt", "Pt", "Pt", "Pt", "Pt", "Pt", "Pt", "Pt", "Pt", "Pt", "Pt", "Pt", "Pt", "Pt", "Pt", "Pt", "Pt", "Pt", "Pt", "Pt", "Pt", "Pt", "Pt", "Pt", "Pt", "Pt", "Pt", "Pt", "Pt", "Pt", "Pt", "Pt", "Pt", "Pt", "Pt", "Pt", "Pt", "Pt", "Pt", "Pt", "Pt", "Pt"], "positions_angstrom": [[2.951, 2.21, 5.558], [4.528, 7.767, 5.558], [0.329, 13.324, 5.558], [0.097, 2.614, 5.78], [1.674, 8.171, 5.78], [3.251, 13.728, 5.78], [4.093, 4.924, 5.756], [-0.106, 10.481, 5.756], [1.471, 16.038, 5.756], [1.325, 1.003, 5.5], [2.902, 6.56, 5.5], [4.48, 12.117, 5.5], [1.266, 5.348, 5.914], [2.843, 10.905, 5.914], [4.42, 16.462, 5.914], [4.2, 3.179, 6.795], [0.001, 8.736, 6.795], [1.578, 14.293, 6.795], [1.386, 1.049, 7.736], [2.963, 6.606, 7.736], [4.54, 12.163, 7.736], [1.295, 5.35, 7.95], [2.872, 10.907, 7.95], [4.45, 16.464, 7.95], [4.272, 1.461, 7.94], [0.072, 7.018, 7.94], [1.65, 12.575, 7.94], [2.548, 3.717, 7.915], [4.126, 9.274, 7.915], [-0.073, 14.831, 7.915], [5.421, 4.132, 8.15], [1.222, 9.689, 8.15], [2.799, 15.246, 8.15], [2.622, 1.981, 9.091], [4.199, 7.538, 9.091], [0.0, 13.095, 9.091], [1.43, 5.366, 10.035], [2.999, 10.919, 10.028], [4.627, 16.46, 10.036], [2.757, 0.306, 10.298], [4.298, 5.877, 10.31], [0.079, 11.421, 10.314], [0.925, 2.483, 10.164], [2.507, 8.066, 10.194], [4.079, 13.6, 10.174], [5.527, 4.19, 10.225], [1.324, 9.748, 10.258], [2.938, 15.294, 10.255], [3.802, 3.075, 10.335], [-0.38, 8.606, 10.345], [1.19, 14.186, 10.35], [0.968, 0.884, 11.43], [2.484, 6.443, 11.406], [4.016, 11.988, 11.427], [-0.156, 4.114, 12.326], [1.384, 9.698, 12.431], [3.081, 15.186, 12.441], [2.911, 4.824, 12.67], [4.434, 10.333, 12.672], [0.478, 15.98, 12.688], [5.022, 1.299, 12.575], [0.75, 6.877, 12.574], [2.307, 12.425, 12.528], [3.955, 3.044, 12.33], [-0.333, 8.591, 12.315], [1.298, 14.165, 12.315], [2.295, 2.002, 12.683], [3.769, 7.488, 12.731], [-0.429, 13.104, 12.738], [4.769, 5.84, 12.408], [0.514, 11.42, 12.308], [3.315, 0.323, 12.314], [3.531, 13.359, 14.666], [6.515, 13.371, 15.026], [4.813, 15.663, 14.625], [3.649, 18.142, 15.02], [7.872, 15.703, 14.987], [6.398, 17.922, 14.922], [5.688, 20.469, 14.516], [4.092, 22.952, 14.91], [8.413, 20.594, 15.027], [6.953, 22.953, 14.755], [5.536, 25.316, 14.85], [5.103, 11.074, 14.954], [8.355, 25.395, 14.889], [8.021, 10.985, 14.737], [3.622, 11.794, 17.151], [6.551, 11.762, 17.196], [5.062, 14.17, 17.144], [3.712, 16.529, 17.185], [8.019, 14.145, 17.199], [6.541, 16.504, 17.214], [5.223, 18.979, 17.163], [3.948, 21.341, 17.19], [8.037, 18.905, 17.182], [6.766, 21.333, 17.126], [5.422, 23.708, 17.166], [4.014, 26.07, 17.167], [8.284, 23.7, 17.15], [6.888, 26.085, 17.175], [3.579, 10.164, 19.4], [6.467, 10.164, 19.4], [5.08, 12.546, 19.4], [3.693, 14.927, 19.4], [7.968, 12.546, 19.4], [6.581, 14.927, 19.4], [5.194, 17.309, 19.4], [3.807, 19.69, 19.4], [8.082, 17.309, 19.4], [6.696, 19.69, 19.4], [5.309, 22.072, 19.4], [3.922, 24.453, 19.4], [8.197, 22.072, 19.4], [6.81, 24.453, 19.4], [3.655, 13.34, 21.666], [6.543, 13.34, 21.666], [5.156, 15.721, 21.666], [3.769, 18.103, 21.666], [8.044, 15.721, 21.666], [6.657, 18.103, 21.666], [5.27, 20.484, 21.666], [3.884, 22.866, 21.666], [8.159, 20.484, 21.666], [6.772, 22.866, 21.666], [5.385, 25.247, 21.666], [5.042, 10.958, 21.666], [8.273, 25.247, 21.666], [7.93, 10.958, 21.666]]}, "work_of_adhesion_is_capped": "The calculated work to part is larger than the metal's own work of cohesion, so the work of adhesion is the latter. The work to part is the interface's, and a margin of under about 0.1 J/m² doesn't settle which would break first.", "notes_on_the_results": {"warnings": ["By PET-MAD's energies of known phases, these two would react, by 0.53 eV an atom. This is their contact before any new phase has grown."]}, "run_times": ["search of a film's placings with PET-MAD (128 atoms): 85 s on 16 vCPUs (AMD EPYC).", "r²SCAN+rVV10 relaxation of a slab, 5 runs (56 to 128 atoms): 97 to 1,100 s each on 16 vCPUs (AMD EPYC, Intel Xeon)."]}